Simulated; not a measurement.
{"formula": "Sr2GaWO6", "space_group": "P2_1/c", "property": "magnetic ordering temperature, exchange couplings and magnons", "method": {"name": "r²SCAN+U (U = 3 eV on W) fit to collinear orders' energies, with a classical Monte Carlo", "program": "The DFT code and UppASD 6.0.2", "known_error": "On oxides and fluorides with a U it was mostly too low, and came within a quarter of the measured ordering temperature for 7 of 9 in our first test but only 1 of 11 in a second, where it gave 0.1 to 2 times the measured one, and it was far too high for a ferromagnetic iodide."}, "notes": ["The couplings are from the energies of collinear orders, with the relaxed crystal held. 17 runs were made, in cells of up to 40 atoms. The k-meshes have 16 to 36 points.", "The Curie–Weiss temperature is much rougher than an ordering temperature, and can have the wrong sign where couplings compete.", "A coupling's neighbours are the number of such pairs that an atom of its first site has, on average.", "With the same couplings, quantum spins S would have mean-field and Curie–Weiss temperatures (S + 1)/S times as large as these classical ones.", "With a U the couplings and magnons may still be too strong. Classical spins order too low, which can hide that in the temperature.", "The values leave out spin–orbit coupling.", "The remaining notes are on the crystal's structure and ground state.", "The gap in r²SCAN+U may be too narrow, but a U on Mo or W can also open a gap in a crystal that is really a metal.", "The magnetic orders were compared without spin–orbit coupling, which is strong on W, and can change which is lowest.", "r²SCAN+U can choose the wrong magnetic order, or give one to a crystal that really has none.", "A U can give moments to a compound with one d electron that really has none, as it does the metal SrVO₃, and VO₂, whose ions really pair."], "caution": "Some of these results are doubtful; see the notes after them.", "structure": {"cell": {"a": 5.571, "b": 5.535, "c": 9.654, "beta": 125.16}, "sites": [["Sr", "4e", 0.2486, 0.0017, 0.7494], ["Ga", "2a", 0, 0, 0], ["W", "2d", 0.5, 0, 0.5], ["O", "4e", 0.2196, 0.2514, 0.4756], ["O", "4e", 0.2403, 0.7547, 0.4801], ["O", "4e", 0.2905, -0.001, 0.2475]], "relaxed_in": "r²SCAN+U (U = 3 eV on W)", "starting_structure": "a calculated one from the Alexandria database"}, "values": {"curie_temperature_K": 18, "mean_field_temperature_K": 23, "curie_weiss_temperature_K": 23, "model_keeps_the_order": true, "magnon_bandwidth_meV": 24, "spin_wave_stiffness_meV_Å2": 59, "exchange_stiffness_pJ_per_m": 0.19, "mean_spins_with_what_they_induce_μB": {"W": 1.0}, "chief_couplings": [{"pair": "W–W", "distance_Å": 5.57, "neighbours": 4, "J_meV": 0.79}, {"pair": "W–W", "distance_Å": 5.57, "neighbours": 4, "J_meV": 0.73}]}, "ground_state": {"method": "r²SCAN+U", "program": "dft", "energy_above_hull_meV_per_atom": 28, "magnetic_order": "ferromagnetic"}, "notes_on_the_results": {"notes": ["They are fitted to E = −Σ J e·e over pairs of unit vectors, so a positive J favours parallel spins. There are 6 couplings, out to 7.9 Å, which take in those of longer bonds. Of the couplings, 4 are too small to tell from none, and taken as none. The fit has no separate term for one bond within that reach, at 7.85 Å, so its coupling is either missing or taken in by others. The fit misses the energies by 0.19 meV per spin, where those energies span 6.3 meV per spin. So large a misfit could hide weak couplings that matter, so the results are rough.", "All of one atom's couplings add up to: W +6.07 meV.", "In the model this order is stable against every small turn, so no spiral, canting or other order lies lower.", "The magnons are from linear spin-wave theory without anisotropy. Their stiffness is the geometric mean of three principal values that run from 46 to 95 meV Å².", "The remaining notes are on the crystal's structure and ground state.", "The lowest calculated mixture of competing phases rests on the fitted energy of W, with which that metal's compounds are usually off by 0.1 eV for each of its atoms, and seldom by over 0.3. Alloys and other metal-rich compounds of W are left out in r²SCAN+U, and one of them might lower the mixture."]}, "run_times": {"this_property": ["r²SCAN+U single point, 16 runs (spin-polarised): from 8 s (20 atoms, 36 k-points) to 20 s (40 atoms, 16 k-points) on 16 vCPUs (AMD EPYC), summing to 4.1 min.", "r²SCAN+U single point (20 atoms, 36 k-points, spin-polarised): 20 s on 4 vCPUs (AMD EPYC).", "UppASD, classical Heisenberg Monte Carlo temperature scan with the model's ground state and spin waves (2 spins and 8 couplings per cell, supercells of some thousands of spins): 16 s on 16 vCPUs (Intel Xeon).", "Together these used 71 vCPU-minutes."]}}